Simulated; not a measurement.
{"material": "amorphous In₃₉Sn₃₉Ge₂₂ oxide", "nominal_atomic_percent": {"Ge": 7.84, "In": 13.9, "O": 64.35, "Sn": 13.9}, "how_its_cells_were_made": "The learned potential PET-MAD-S 1.6 cooled 6 melts of about 101 atoms (starting temperature 3300 to 3900 K) at 73 to 86 K/ps, with its pressure corrected to DFT's, to 45% of their starting temperature, and then to 300 K in a few ps. VASP, in r²SCAN+rVV10 without spin, then relaxed each glass's atoms and volume at 0 K. Springs kept the hot anions from pairing. So fast a quench leaves more disorder than a real glass has, and the composition may really crystallise or unmix.", "cell": "Number 4 of 6. One cell's values scatter about the glass's.", "atoms_in_the_cell": {"Ge": 8, "In": 14, "O": 65, "Sn": 14}, "structure": {"method": "A learned potential's quench, last relaxed in r²SCAN+rVV10 by our DFT code.", "cubic_cell_side_angstrom": 10.848, "positions_angstrom": {"Ge": [[5.45, 10.09, 8.84], [6.85, 7.32, 9.31], [1.88, 5.3, 0.83], [1.37, 10.37, 3.86], [4.03, 0.38, 5.13], [5.22, 5.2, 3.39], [9.79, 7.39, 1.59], [0.38, 7.38, 7.24]], "In": [[10.34, 0.15, 1.05], [7.37, 9.4, 0.7], [1.84, 10.32, 7.72], [7.21, 1.57, 6.55], [4.99, 7.36, 1.43], [3.31, 10.1, 1.66], [9.19, 8.18, 4.31], [7.9, 4.74, 0.86], [6.63, 1.91, 10.19], [0.91, 2.92, 3.06], [6.54, 7.8, 6.18], [7.61, 4.4, 8.16], [1.36, 2.95, 6.6], [9.85, 1.48, 8.73]], "O": [[4.52, 7.26, 6.29], [5.4, 3.2, 0.49], [10.61, 9.77, 4.47], [1.29, 10.76, 2.1], [0.39, 1.29, 10.37], [10.44, 8.74, 0.67], [1.34, 3.93, 4.82], [7.09, 6.45, 7.78], [6.25, 10.73, 10.29], [8.27, 8.05, 10.08], [5.48, 0.85, 7.97], [2.12, 7.86, 7.59], [10.17, 1.96, 2.2], [8.96, 4.68, 9.65], [9.22, 10.62, 10.0], [4.88, 9.56, 4.83], [1.35, 5.13, 2.47], [8.11, 2.62, 0.58], [3.61, 0.71, 3.41], [3.37, 1.62, 6.18], [6.49, 8.89, 8.06], [2.28, 6.52, 5.2], [3.27, 8.3, 0.69], [4.27, 3.77, 3.27], [7.95, 6.74, 5.08], [5.78, 0.96, 5.14], [5.61, 9.39, 2.12], [7.59, 3.83, 2.92], [10.25, 6.97, 8.7], [10.65, 9.13, 7.45], [1.11, 5.59, 7.54], [0.87, 1.19, 4.44], [2.59, 1.25, 8.67], [5.98, 5.07, 4.94], [1.36, 6.52, 10.46], [3.81, 9.52, 8.76], [0.46, 1.02, 7.02], [9.69, 5.8, 0.96], [3.87, 6.3, 8.97], [1.28, 9.41, 9.61], [3.25, 4.01, 6.94], [7.57, 9.37, 4.95], [8.43, 1.34, 4.49], [3.28, 3.43, 9.58], [7.93, 3.59, 6.28], [8.26, 8.02, 2.22], [2.42, 2.75, 1.62], [10.74, 7.36, 3.1], [9.83, 4.68, 4.05], [8.31, 10.75, 2.07], [6.2, 5.74, 1.99], [10.85, 3.31, 8.16], [2.41, 8.95, 3.32], [10.55, 7.04, 5.68], [1.02, 4.03, 10.75], [4.35, 6.81, 3.38], [5.74, 8.12, 10.45], [3.65, 5.49, 0.81], [5.62, 3.62, 8.55], [8.79, 0.36, 7.03], [2.5, 10.07, 5.58], [6.54, 5.63, 10.17], [3.78, 0.92, 0.51], [7.88, 2.25, 8.57], [6.19, 1.3, 2.49]], "Sn": [[4.72, 4.72, 10.11], [8.2, 1.98, 2.51], [3.1, 5.99, 7.08], [4.07, 2.41, 7.92], [10.01, 0.54, 5.5], [2.71, 7.96, 9.67], [10.1, 8.89, 9.48], [2.16, 2.07, 10.55], [3.49, 8.06, 4.73], [0.02, 5.04, 9.28], [7.97, 4.77, 4.67], [0.61, 5.79, 4.28], [4.39, 2.24, 2.05], [6.5, 10.46, 3.66]]}}, "density": {"method": "The volume that VASP's r²SCAN+rVV10 gave after the learned potential's quench.", "known_error": "It was 4% from the measured density (root mean square) in 45 oxide glasses and dense films.", "g_per_cm3": 6.36}, "thermal_conductivity": {"method": "Calculated by the harmonic theory of Allen and Feldman, in r²SCAN+rVV10 without spin, by our plane-wave PAW DFT code. That relaxed the cell's atoms again at its volume, to 0.003 eV/Å, and found its force constants by perturbation theory, at 500 eV and Γ. They were interpolated to 4×4×4 wavevectors, with the long-ranged forces of the Born charges. A mode's diffusivity sums its couplings to the others by the heat flux, and we gave that sum's delta function a Gaussian's standard deviation of 1.1 meV, which is four spacings of the lower half of the modes. The modes have Bose–Einstein statistics, and the structure is frozen at every temperature. Anharmonicity, the long free paths of sound waves, any electrons' heat and a film's interfaces are left out.", "known_error": "It usually reads low, and it failed its check on films. For about 55 bulk oxide glasses at room temperature, it gave a median 0.8 of the measured value, and 0.65 to 1.1 for eight in ten. About a quarter of those were measured as diffusivities, which we multiplied by our own heat capacities. For 19 oxide and nitride films the median was 0.8 too, but that range was 0.5 to 1.6, and it predicted the changes between one laboratory's films no better than assuming none. In–Zn and In–Ga–Zn oxides read 0.45 to 0.75, and no oxide of Hf or Zr could be checked. Other temperatures are nearly unchecked, and the cold values can be much lower still, as Si₃N₄'s was at 100 K.", "at_300_k_w_per_m_k": 0.774, "along_x_y_and_z_at_300_k_w_per_m_k": [0.759, 0.801, 0.761], "by_temperature_w_per_m_k": {"100 K": 0.437, "150 K": 0.573, "200 K": 0.665, "250 K": 0.729, "300 K": 0.774, "400 K": 0.829, "500 K": 0.859, "600 K": 0.877}}, "dielectric_response": {"method": "Perturbation theory in r²SCAN+rVV10 by our DFT code, on a shifted 2×2×2 mesh, with the ions' part from the harmonic modes at Γ. One soft mode can dominate that part in a cell.", "known_error": "These weren't themselves checked against measurements. In 356 oxide cells both constants were a median 2% above those of a method in VASP, whose static constant erred by about 25% against measured oxides. That one was 1.6 to 1.8 times too high for five of nine films with much La or Zr, and only 0.4 to 0.6 of the four highest measured constants, those of Nb₂O₅, SrTa₂O₆, LaLuO₃ and a bismuth borate.", "electronic_dielectric_constant": 4.16, "static_dielectric_constant": 13.8, "mean_born_charges_e": {"Ge": 3.57, "In": 3.41, "O": -2.05, "Sn": 4.09}}, "run_times": ["r²SCAN+rVV10 relaxation, perturbation theory with a field and Allen–Feldman sums in our DFT code (101 atoms): 643 s on 16 vCPUs (AMD EPYC)."]}